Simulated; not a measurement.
{"formula": "Li2SrGeS4", "space_group": "I-42m", "property": "point defect", "of": {"defect": "Ge on Li's site"}, "method": {"name": "HSE06 supercell at one k-point, with the atoms held where r²SCAN left them after a search in PBEsol, and corrected for its size", "program": "VASP 6.6.1, with our DFT code for the band gap and the permittivities, and pydefect 0.10.1 for the correction"}, "notes": ["Charges from +3 to −1 were calculated, in a supercell of 48 atoms whose images lie 10.2 Å apart. There, at one mean-value k-point, away from Γ, VASP relaxed 19 defect structures with PBEsol, and then, with r²SCAN, the best at each charge that the defect held. A relaxation stops, often at its first step in the second functional, once it is predicted to gain under 4 meV more in the first or 8 meV in the second, and that gain is counted. One that runs out of steps may have up to 50 meV left. The size correction (after Kumagai and Oba) uses a static permittivity of 8.7 to 9.9 by axis.", "Only the nearest neighbours are listed, so longer bonds may be left out.", "The remaining notes are on the crystal's structure and ground state.", "The gap in r²SCAN is typically 20 to 30% too narrow, by our tests."], "caution": "Some of these results are doubtful; see the notes after them.", "values": {"host_band_gap_eV": 3.25, "stable_charges": [3, 1, 0, -1], "transition_levels": [{"charges": "+3/+1", "above_valence_band_eV": 0.51, "below_conduction_band_eV": 2.74}, {"charges": "+1/0", "above_valence_band_eV": 2.54, "below_conduction_band_eV": 0.71}, {"charges": "0/-1", "above_valence_band_eV": 3.17, "below_conduction_band_eV": 0.08}]}, "structure": {"cell": {"a": 6.56, "c": 7.822}, "sites": [["Li", "4d", 0, 0.5, 0.25], ["Sr", "2a", 0, 0, 0], ["Ge", "2b", 0, 0, 0.5], ["S", "8i", 0.1959, 0.1959, 0.3379]], "relaxed_in": "r²SCAN", "starting_structure": "a measured one from the Crystallography Open Database"}, "ground_state": {"method": "r²SCAN", "program": "our DFT code", "energy_above_hull_meV_per_atom": 0, "magnetic_order": "none"}, "notes_on_the_results": {"notes": ["VASP then ran HSE06 on five of the defect's structures and on the perfect cell, with the atoms held. Those are the states that were stable in r²SCAN or might become so, and the hybrid hasn't tested any other charge. The valence-band top is the perfect cell's highest level, moved by r²SCAN's step from its k-point to the true top, and the gap of 3.2 eV is HSE06's by our DFT code.", "As the Fermi level rises through the gap, the defect's charge goes from +3 to +1, then 0, then −1. (+3/+1) lies 0.51 eV above the valence-band top and 2.74 eV below the conduction-band bottom. It takes more than one electron at once (negative U), and there the charge +2 lies 0.14 eV higher. (+1/0) lies 2.54 eV above the valence-band top and 0.71 eV below the conduction-band bottom. (0/−1) lies 3.17 eV above the valence-band top and 0.08 eV below the conduction-band bottom.", "Counting from the valence-band top, the study from r²SCAN's energies, in the same gap, has (+3/+1) at 0.44 eV; (+1/0) at 2.53 eV; (0/−1) at 3.12 eV.", "At a charge of +3, it has 4 S at 2.25 Å, where Li had 4 S at 2.47 Å. At a charge of +1, it has 4 S at 2.53 to 2.59 Å, where Li had 4 S at 2.47 Å, and lies 0.7 Å off the site. At a charge of 0, with one unpaired electron and 69% of the atoms' spin on one Ge, it has 4 S at 2.65 to 2.69 Å, where Li had 4 S at 2.47 Å. At a charge of −1, it has 4 S at 2.64 to 2.72 Å, where Li had 4 S at 2.47 Å.", "The level (0/−1) lies so near the conduction-band bottom that the charge −1 may not be stable. HSE06 often makes so wide a gap too narrow, by a few tenths of an eV or, in the widest, by over 2 eV, so levels may lie further from one edge or both than is given, and one just inside the true gap may be missed."], "on_the_method": {"known_error": "This sort of defect wasn't checked systematically, but donors' levels deeper than 0.1 eV were 0.3 eV from measured ones on average, and anion vacancies' 0.5 eV."}}, "run_times": {"this_property": ["Our DFT code, r²SCAN single point (8 atoms, 75 k-points): 6 s on 4 vCPUs (Intel Xeon).", "Our DFT code, HSE06 single point with band energies (8 atoms, 75 k-points, bands at 3 k-points): 24 s on 16 vCPUs (AMD EPYC).", "Our DFT code, r²SCAN single point with band energies (8 atoms, 5×5×5 k-mesh, bands at 4 k-points): 5 s on 4 vCPUs (Intel Xeon).", "Our DFT code, r²SCAN DFPT Γ-point phonons, permittivity and Born charges with their ground state (8 atoms, 5×5×5 k-mesh, further k-points of its own for the field's response): 18 s on 16 vCPUs (AMD EPYC).", "pydefect, finite-size charge corrections, 24 runs: 1 to 3 s each on 4 vCPUs, summing to 47 s.", "Its runs, timed or not, include those on the perfect crystal, and the semilocal search for the defect's structures."]}}